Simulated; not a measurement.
{"formula": "Cu3WO6", "space_group": "Pa-3", "property": "relaxed structure and formation energy", "method": {"name": "r²SCAN", "program": "dft", "known_error": "On oxides and halides in our tests, it missed measured formation enthalpies by 0.07 eV per atom and volumes by 1% on average. Its competing phases and elements may have used one too. Put on one zero, their energies agreed within 0.13 meV per atom in nine of ten, but about one magnetic run in fifty ended in another state."}, "notes": ["A learned potential took the relaxation's first steps, and DFT finished it. No distortion of lower symmetry was looked for, except any that an order of spins or orbitals brings, so the crystal may be unstable against one.", "The values with spin–orbit coupling rest on a further run, with no atom moved and the spins started along c. All the others leave it out.", "The hull is built from a list of measured and predicted phases of these elements, in the same method. Most of those were relaxed by a learned potential and then loosely by DFT, which in a few left the potential's cell as it was.", "In our tests the cohesive energies of 22 transition metals missed by 0.4 eV per atom on average, and a compound carries its elements' errors in proportion.", "A label such as O1 counts that element's sites, in the structure's order.", "The formation energy is relative to fcc Cu, bcc W and O₂ molecules.", "Our list of phases has no other structure of this formula, so none was compared.", "r²SCAN can choose the wrong magnetic order, or give one to a crystal that really has none."], "caution": "Some of these results are doubtful; see the notes after them.", "structure": {"cell": {"a": 9.777}, "sites": [["Cu", "24d", 0.0969, 0.2481, 0.8602], ["W", "8c", 0.384, 0.384, 0.384], ["O", "24d", 0.0385, 0.1951, 0.5552], ["O", "24d", 0.09, 0.7193, 0.6965]], "relaxed_in": "r²SCAN", "before_relaxation": {"source": "a measured one from the Crystallography Open Database", "space_group": "Pa-3", "cell": {"a": 9.797}, "sites": [["Cu", "24d", 0.0956, 0.2457, 0.8624], ["W", "8c", 0.383, 0.383, 0.383], ["O", "24d", 0.0364, 0.1953, 0.5554], ["O", "24d", 0.0891, 0.7193, 0.6984]]}}, "values": {"formation_energy_eV_per_atom": -1.356, "energy_above_hull_meV_per_atom": 32, "cohesive_energy_eV_per_atom": 5.03, "band_gap_eV": 1.18, "gap_is_direct": true, "least_direct_gap_eV": 1.18, "density_g_per_cm3": 6.69, "volume_Å3_per_atom": 11.68, "magnetic_order": "antiferromagnetic", "kind_of_order_is_decided_in_this_method": true, "net_moment_μB_per_formula_unit": 0.0, "formation_energy_with_spin_orbit_eV_per_atom": -1.351, "band_gap_with_spin_orbit_eV": 1.16, "dimensions_of_bonding": 3, "is_polar": false, "nearest_neighbours_Å": {"W–O": 1.8, "Cu–O": 1.93}, "neighbours": {"Cu": "5 O at 1.93 to 2.19 Å", "W": "6 O (3 at 1.80 and 3 at 2.11 Å) [WO₆ octahedron, uneven bonds, angles 75 to 103°]", "O1": "1 W at 1.80 Å and 2 Cu at 2.07 and 2.19 Å", "O2": "3 Cu (1 at 1.93, 1 at 1.94 and 1 at 1.98 Å) and 1 W at 2.11 Å"}, "shortest_distances_of_other_pairs_Å": {"Cu–Cu": 2.98, "Cu–W": 3.1, "W–W": 3.93}, "lowest_mixture_of_other_formulas": [{"formula": "CuO", "space_group": "C2/c", "share_of_atoms": 0.6, "formation_energy_eV_per_atom": -0.771, "structure_is_from": "the Materials Project"}, {"formula": "WO3", "space_group": "Pbcn", "share_of_atoms": 0.4, "formation_energy_eV_per_atom": -2.313, "structure_is_from": "the Materials Project"}], "energy_above_that_mixture_meV_per_atom": 32}, "measured": ["Measured at an unlisted temperature: a = 9.797 Å (Acta Chemica Scandinavica 23, 221, 1969; COD 1527404). The relaxed volume is 0.6% smaller. In the measured cell, the relaxed fractional coordinates put every atom within 0.04 Å of its measured place.", "Measured: density 6620 kg/m³.", "Measured: density 6620 kg/m³, or 6.62 g/cm³.", "Measured: volume 11.75 Å³/atom (diffraction)."], "notes_on_the_results": {"notes": ["Through its 5 O, Cu shares edges with 2 Cu and 1 W, and corners with 4 Cu (Cu–O–Cu 108 to 131°) and 3 W. Through its 6 O, W shares edges with 3 Cu, and corners with 9 Cu.", "The relaxed crystal is itself among the listed phases, one from the Materials Project, and the Materials Project or the COD lists a sample in its space group.", "The band gap is direct, at a point near k = (0.17, 0.17, 0.17). The valence bands are as high at a point near k = (0.28, 0.28, 0.28), to within 0.01 eV. Here k is in the reciprocal axes of the conventional cell.", "Without a U, the gap in r²SCAN of a compound with moments on an open d shell can be several times too narrow."]}, "run_times": {"relaxation_and_ground_state": ["The learned potential PET-MAD, first guess at the structure, which DFT may not use (80 atoms): 14 s on 4 vCPUs (Intel Xeon).", "r²SCAN single point, 85 runs: from 14 s (80 atoms, 3×3×3 k-mesh, light settings) to 5.0 min (160 atoms, 16 k-points, spin-polarised, light settings) on 16 vCPUs (AMD EPYC), summing to 2.1 h.", "r²SCAN relaxation, 3 runs (80 atoms, 3×3×3 k-mesh, spin-polarised): from 59 s (6 steps) to 1.9 min (7 steps) on 16 vCPUs (AMD EPYC), summing to 4.6 min.", "r²SCAN single point with band energies, 3 runs (80 atoms, spin-polarised): from 57 s (2×2×2 k-mesh, bands at 10 k-points) to 2.5 min (54 k-points, bands at 20 k-points) on 16 vCPUs (AMD EPYC), summing to 5.9 min.", "r²SCAN+SOC single point with band energies (80 atoms, 2×2×2 k-mesh, bands at 10 k-points): 51 min on 16 vCPUs (AMD EPYC).", "Together these used 50 vCPU-hours."]}}